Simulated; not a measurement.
{"subject": "Diffusion of one W adatom on two layers of pseudomorphic Pd on W(110)", "series": ["Adatoms on two layers of pseudomorphic Pd on W(110), in which the adatom changes", "W adatoms on W(110), with a pseudomorphic cap beneath them, in which the cap changes"], "substrate": "The cell has Pd₃₂W₄₈ and one adatom, in 10.95 × 10.95 Å at 109°, and is 24.4 Å high. It was cut from the bcc crystal (a = 3.162 Å in r²SCAN+rVV10), with close-packed rows along x, and its lowest 32 atoms are held. The added element's arrangement is a chosen model, begun on the sites that continue the metal's own stacking, and wasn't compared with others, such as mixed, clustered or misfitted ones. The clean slab was relaxed in each semilocal method, also from one random shake, after which it distorted by up to 0.73 Å in r²SCAN+rVV10 (which lowers the cell by 0.82 eV). Each method keeps its own lowest structure, and the others' began from r²SCAN+rVV10's. No other reconstruction was tried, whatever the real face does.", "method": {"r²SCAN+rVV10": "Plane-wave PAW in the DFT code, with a cutoff of 450 eV (the middle of a smooth one), 3 × 3 k-points centred on Γ, Gaussian smearing of 0.15 eV extrapolated to zero, and a dipole correction. Spin is collinear, with a free moment. Each site and saddle is converged to 0.03 eV/Å on DFT's own forces, and each saddle's DFT curvature along its path is negative or nearly zero, unless a doubt says otherwise. Forces had an SCF tolerance of 1e-6 eV an atom, which is looser than the default. Each energy had the default, and the program's search for lower electronic states.", "PBEsol": "Converged in the same way at its own lattice constant (-0.2%), with a cutoff of 420 eV. r²SCAN+rVV10's points didn't give its barriers, so it had a search of its own, from those paths.", "RPBE": "Converged in the same way at its own lattice constant (+1.1%), with a cutoff of 420 eV. r²SCAN+rVV10's points didn't give its barriers, so it had a search of its own, from those paths.", "search": "The learned potential PET-MAD-S v1.6.0 and then PET-OMAD-S v1.0.0, corrected to this case's 48 r²SCAN+rVV10 points, proposed the structures. From 9 unlike places it found 1 site and traced 8 paths between sites. Exchange with the surface's atoms isn't covered. Every energy here is DFT's, but which sites a saddle joins, and the stability of each point in other directions, rest on that corrected potential.", "left_out": "The energies have no zero-point or thermal part, and no spin–orbit coupling. The cell is neutral, and the surface has no defects but those named."}, "known_errors": ["No measurement on a strained, capped, alloyed or partly covered metal was compared. Against 87 measured barriers on flat faces, mostly of metals, r²SCAN+rVV10's median error is 26% (0.08 eV), more often too high than too low, which misses our mark of 20%. Between cases that share an adatom or a substrate and differ by over 0.1 eV, it has the right order in 169 of 186 pairs, with a mean error of 47% of the mean difference. The measurements have errors too, and those of different laboratories sometimes differ severalfold. On the 67 that all three have, the median errors are 25% in r²SCAN+rVV10, 26% in PBEsol and 19% in RPBE.", "Against 26 measured adsorption energies of metal atoms, nearly all on metals, r²SCAN+rVV10's median error is 26% (0.53 eV; always guessing the measured median gives 15%), and it binds too strongly in 21. That misses our mark of 10%.", "A harder search from other starts, begun on another potential, was made for 24 random cases of this sort. It changed none of 31 barriers by over 0.03 eV, and 2 more had a value in only one of the searches. Rearranged structures are only met by chance, and it met one over 0.1 eV below the usual search's lowest in 1 of those cases. In one its lowest site was 1.6 eV (20%) higher.", "In 15 random cases on flat metals, two more layers with a finer k-mesh and more vacuum changed barriers by a mean of 0.01 eV (2% of their mean size) and at most 0.03 eV, and adsorption energies by a mean of 0.04 eV (1% or less of their mean size) and at most 0.14 eV. In 1 case the larger cell gave no barrier. In one more the two cells' lowest sites were unlike structures, 2.8 eV apart.", "In 11 random cases on flat metals, a wider cell changed barriers by a mean of 0.01 eV (3% of their mean size) and at most 0.07 eV, and adsorption energies by a mean of 0.04 eV (1% of their mean size) and at most 0.11 eV. In one more the two cells' lowest sites were unlike structures, 1.1 eV apart."], "meanings": "An adsorption energy is from the clean slab and the free atom, and is negative where the atom binds. A barrier for hopping is the highest saddle on the lowest route that was found from the adatom's lowest site to a copy of it, less that site's energy. A structure counts as rearranged, and not as a site, if an atom of the slab has left its place, or if the adatom lies over 2 Å below where it would touch the slab from above (by covalent radii).", "doubts": ["Some of these results are doubtful; see the notes after them."], "energies_eV": {"adsorption energy": {"r²SCAN+rVV10": -6.035, "PBEsol": -6.965, "RPBE": -5.331}, "adsorption energy in the rearranged structure": {"r²SCAN+rVV10": -7.069}}, "not_found": ["r²SCAN+rVV10 has no barrier for hopping in the easiest direction, as it didn't converge on a saddle at the top of the path.", "PBEsol has no barrier for hopping in the easiest direction, as the paths that were tried lead down into a rearranged structure.", "RPBE has no barrier for hopping in the easiest direction, as it didn't converge on a saddle at the top of the path.", "r²SCAN+rVV10 has no barrier for hopping in any other direction, as the paths that were tried lead down into a rearranged structure.", "RPBE has no barrier for hopping in any other direction, as the paths that were tried lead down into a rearranged structure."], "agreement_between_methods": ["The adsorption energy spans 1.634 eV among these 3 methods, or 27% of their mean size.", "They agree on the sign of each energy that more than one of them gives."], "sites_and_saddles_in_r²SCAN+rVV10": {"lowest site": {"nearest_neighbours_A": "1 Pd at 2.33, 1 Pd at 2.34, 1 Pd at 2.36, 1 Pd at 2.38", "height_over_the_clean_slab's_outermost_atom_A": 1.12, "most_displaced_atom_of_the_slab": "Pd, by 0.72 Å", "adatom's_Bader_charge_e": 0.98, "adatom's_Hirshfeld_moment_muB": 0.94, "cell's_moment_muB": 0.98, "change_in_the_work_function_eV": -0.29, "atoms_around_the_adatom_A": "W 0.00 0.00 0.00; Pd -1.03 -1.86 -0.96; Pd 1.09 1.80 -1.02; Pd -1.85 1.08 -1.01; Pd 1.88 -1.03 -1.05; Pd -0.29 0.17 -3.18; Pd -3.65 -1.32 -1.09; Pd 0.61 -2.43 -3.21; Pd 2.44 0.40 -3.30; Pd 3.73 1.45 -1.08"}, "rearranged structure": {"energy_over_the_lowest_site_eV": -1.034, "nearest_neighbours_A": "1 Pd at 2.36, 1 Pd at 2.48, 2 Pd at 2.56, 1 Pd at 2.57, 1 Pd at 2.66, 1 Pd at 2.68, 1 Pd at 2.72", "height_over_the_clean_slab's_outermost_atom_A": -0.05, "most_displaced_atom_of_the_slab": "Pd, by 2.07 Å, with its neighbours 1 W at 2.36 Å", "adatom's_Bader_charge_e": 1.24, "adatom's_Hirshfeld_moment_muB": 0.0, "change_in_the_work_function_eV": -0.4, "atoms_around_the_adatom_A": "W 0.00 0.00 0.00; Pd -1.17 -1.10 1.73; Pd 2.43 -0.44 0.22; Pd -1.30 2.21 0.13; Pd 1.41 2.13 0.15; Pd 0.12 1.36 -2.17; Pd 0.42 -2.63 0.09; Pd 1.17 -1.19 -2.10; Pd -1.51 -1.12 -1.96; Pd -3.05 -0.10 0.14; Pd -2.62 1.39 -2.15; Pd -2.39 -2.82 0.06; Pd 2.91 1.25 -2.08"}}, "in_the_other_searches": {"PBEsol": {"lowest site": {"nearest_neighbours_A": "1 Pd at 2.33, 1 Pd at 2.34, 1 Pd at 2.35, 1 Pd at 2.38", "size_of_the_adatom's_moment_muB": 0.53}}, "RPBE": {"lowest site": {"nearest_neighbours_A": "1 Pd at 2.37, 1 Pd at 2.38, 1 Pd at 2.39, 1 Pd at 2.41", "size_of_the_adatom's_moment_muB": 0.83}}}, "clean_surface": {"work_function_eV": {"r²SCAN+rVV10": 5.3, "PBEsol": 5.34, "RPBE": 5.05}, "top_layer's_d_band_centre_from_the_Fermi_level_eV": {"r²SCAN+rVV10": {"Pd": -1.64}}}, "free_atom": {"moment_muB": {"r²SCAN+rVV10": 6.0, "PBEsol": 6.0, "RPBE": 6.0}, "note": "Each is that method's lowest state, while the real atom has 4 unpaired electrons (by ASE's table)."}, "notes_on_the_results": {"doubts": ["r²SCAN+rVV10 converged on a lower minimum than the one given, which the search's last paths don't include, so it may have missed a lower site.", "RPBE converged on a lower minimum than the one given, which the search's last paths don't include, so it may have missed a lower site.", "The search met a structure in which the atom has gone beneath the surface, or displaced or reacted with its atoms, and which is 1.03 eV lower in r²SCAN+rVV10, 1.13 eV lower in PBEsol and 1.35 eV lower in RPBE. So any barriers are those of a metastable adatom, and the barrier to that structure, which wasn't calculated, may be lower.", "In r²SCAN+rVV10 and RPBE a path between sites that is lower than the hop leads down into a rearranged structure, on the corrected potential. It wasn't counted as a hop, so the atom may well sink or react before it hops, and no rates are given."]}, "run_times": ["r²SCAN+rVV10 relaxation of a bulk metal in the DFT code (1 atoms): 9 s on 8 vCPUs (AMD EPYC).", "r²SCAN+rVV10 relaxation of a clean slab (80 atoms): 687 s on 16 vCPUs (AMD EPYC).", "search for sites and paths on the learned potential PET-MAD-S v1.6.0 (81 atoms): 191 s on 8 vCPUs (AMD EPYC).", "r²SCAN+rVV10 single points that steer the search in the DFT code, 12 runs (81 atoms): 129 to 503 s each on 16 vCPUs (AMD EPYC, Intel Xeon, Intel Xeon 6975P-C).", "search for sites and paths on the learned potential PET-OMAD-S v1.0.0, corrected to the DFT points so far, 14 runs (81 atoms): 225 to 2,232 s each on 8 vCPUs (AMD EPYC, Intel Xeon).", "r²SCAN+rVV10 points that settle a minimum, and its search for lower states, in the DFT code, 4 runs (81 atoms): 418 to 1,218 s each on 16 vCPUs (AMD EPYC).", "r²SCAN+rVV10 points that settle a saddle, and its search for lower states, in the DFT code, 5 runs (81 atoms): 317 to 2,743 s each on 16 vCPUs (AMD EPYC, Intel Xeon).", "r²SCAN+rVV10 single point of a clean slab, with the search for lower states, in the DFT code (80 atoms): 853 s on 16 vCPUs (Intel Xeon).", "r²SCAN+rVV10 states of a free atom in the DFT code (1 atoms): 31 s on 8 vCPUs (AMD EPYC).", "PBEsol relaxation of a bulk metal in the DFT code (1 atoms): 8 s on 8 vCPUs (AMD EPYC).", "PBEsol relaxation of a clean slab, 2 runs (80 atoms): 37 to 344 s each on 16 vCPUs (AMD EPYC).", "PBEsol single point of a clean slab, with the search for lower states, in the DFT code (80 atoms): 393 s on 16 vCPUs (Intel Xeon).", "PBEsol states of a free atom in the DFT code (1 atoms): 13 s on 8 vCPUs (AMD EPYC).", "PBEsol points that settle a minimum, and its search for lower states, in the DFT code, 4 runs (81 atoms): 394 to 1,818 s each on 16 vCPUs (AMD EPYC, Intel Xeon).", "PBEsol single points that steer the search in the DFT code, 8 runs (81 atoms): 280 to 506 s each on 16 vCPUs (AMD EPYC 9755, Intel Xeon, Intel Xeon 6975P-C).", "PBEsol points that settle a saddle, and its search for lower states, in the DFT code, 4 runs (81 atoms): 846 to 1,586 s each on 16 vCPUs (AMD EPYC, Intel Xeon).", "search for sites and paths on the learned potential PET-OMAD-S v1.0.0, corrected to the DFT points so far (81 atoms): 801 s on 16 vCPUs (AMD EPYC).", "RPBE relaxation of a bulk metal in the DFT code (1 atoms): 7 s on 8 vCPUs (AMD EPYC).", "RPBE relaxation of a clean slab, 2 runs (80 atoms): 62 to 407 s each on 16 vCPUs (AMD EPYC).", "RPBE single point of a clean slab, with the search for lower states, in the DFT code (80 atoms): 805 s on 16 vCPUs (AMD EPYC 9755).", "RPBE states of a free atom in the DFT code (1 atoms): 13 s on 8 vCPUs (AMD EPYC).", "RPBE points that settle a minimum, and its search for lower states, in the DFT code, 7 runs (81 atoms): 397 to 1,258 s each on 16 vCPUs (AMD EPYC, Intel Xeon).", "search for sites and paths on the learned potential PET-OMat-S v1.0.0, corrected to the DFT points so far (81 atoms): 1,397 s on 8 vCPUs (AMD EPYC).", "RPBE single points that steer the search in the DFT code, 9 runs (81 atoms): 124 to 631 s each on 16 vCPUs (AMD EPYC, AMD EPYC 9755, Intel Xeon 6975P-C, Intel Xeon Platinum 8488C).", "RPBE points that settle a saddle, and its search for lower states, in the DFT code, 5 runs (81 atoms): 439 to 1,408 s each on 16 vCPUs (AMD EPYC, Intel Xeon)."]}